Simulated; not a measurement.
{"series": "Loss of OEt from MH3(OEt) as a radical, in the gas", "what_changes": "the central atom, M", "about": "These values are gathered from the members' own records, and the series may have further members that aren't given here. A pair of members is compared in the methods that have both. The methods disagree on it if two put it in opposite orders, each by more than any stated margin, and it's otherwise too close to tell if one is within that margin. Signs are counted likewise. A percentage is null where the mean size is within the margin. Agreement between methods doesn't show that they're right.", "quantities": [{"quantity": "the reaction's enthalpy at 298 K, in kJ/mol", "methods_and_checks": ["Single points, in Gaussian bases, on PBE0-D3(BJ) structures, with shared vibrational and spin–orbit terms. CCSD(T) is in a triple-zeta basis, with MP2's correction to quadruple zeta. A member may never have been made. The check that follows covers only the members that are marked as within it. On 36 measured main-group bond enthalpies (nearly all to H, halogens or alkyls, and none of them to Ga or In), ωB97M-V is off by a mean of 10 kJ/mol (3.1%), and passes the marks that were set beforehand."], "members": [{"member": "SiH3(OEt)", "ωB97M-V": 457.7, "PBE0-D3(BJ)": 429.6, "r²SCAN-D4": 423.4, "ωB97M(2)": 462.9, "CCSD(T)": 463.6}, {"member": "GeH3(OEt)", "ωB97M-V": 354.6, "PBE0-D3(BJ)": 341.4, "r²SCAN-D4": 335.2, "ωB97M(2)": 368.6, "CCSD(T)": 370.0}, {"member": "SnH3(OEt)", "ωB97M-V": 315.5, "PBE0-D3(BJ)": 301.0, "r²SCAN-D4": 296.6, "ωB97M(2)": 327.3, "CCSD(T)": 329.0}], "agreement": {"margin": 4.0, "all methods": {"on_each_member's_sign": {"agree": 3, "disagree": 0}, "on_each_pair's_order": {"agree": 3, "disagree": 0}}, "PBE0-D3(BJ) against ωB97M-V": {"on_each_member's_sign": {"agree": 3, "disagree": 0}, "on_each_pair's_order": {"agree": 3, "disagree": 0}, "mean_difference": -18.6, "mean_absolute_difference_as_percent_of_the_mean_size": 4.9, "mean_absolute_difference_in_changes_between_members_as_percent_of_their_mean_size": 10.5}, "r²SCAN-D4 against ωB97M-V": {"on_each_member's_sign": {"agree": 3, "disagree": 0}, "on_each_pair's_order": {"agree": 3, "disagree": 0}, "mean_difference": -24.2, "mean_absolute_difference_as_percent_of_the_mean_size": 6.4, "mean_absolute_difference_in_changes_between_members_as_percent_of_their_mean_size": 10.8}, "ωB97M(2) against ωB97M-V": {"on_each_member's_sign": {"agree": 3, "disagree": 0}, "on_each_pair's_order": {"agree": 3, "disagree": 0}, "mean_difference": 10.3, "mean_absolute_difference_as_percent_of_the_mean_size": 2.7, "mean_absolute_difference_in_changes_between_members_as_percent_of_their_mean_size": 6.2}, "CCSD(T) against ωB97M-V": {"on_each_member's_sign": {"agree": 3, "disagree": 0}, "on_each_pair's_order": {"agree": 3, "disagree": 0}, "mean_difference": 11.6, "mean_absolute_difference_as_percent_of_the_mean_size": 3.1, "mean_absolute_difference_in_changes_between_members_as_percent_of_their_mean_size": 6.7}}}, {"quantity": "the length of the bond that breaks, in Å", "methods_and_checks": ["Relaxed in PBE0-D3(BJ), in the DFT code. On 33 measured gas-phase bond lengths, PBE0-D3(BJ) is off by a mean of 0.009 Å (0.5%), and passes the marks that were set beforehand."], "members": [{"member": "SiH3(OEt)", "PBE0-D3(BJ)": 1.642}, {"member": "GeH3(OEt)", "PBE0-D3(BJ)": 1.775}, {"member": "SnH3(OEt)", "PBE0-D3(BJ)": 1.969}]}]}